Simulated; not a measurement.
{"formula": "Mg2FeIr5B2", "space_group": "P4/mbm", "property": "electric field gradients and quadrupole couplings", "method": {"name": "r²SCAN", "program": "dft", "known_error": "These runs use the DFT code's usual PAW data, as the ground state did."}, "notes": ["The gradients are for atoms at rest. Vzz is the tensor's principal value of largest size. A coupling is the size of eQVzz/h, for the isotope's tabulated quadrupole moment Q (Stone, IAEA, INDC(NDS)-0833, 2021). A site's number counts its element's sites in the structure's order.", "Spin–orbit coupling is left out, which can move the gradients at and beside Ir. In our tests it moved some heavy elements' by next to nothing, and Bi's in Bi₂Se₃ by over half.", "The remaining notes are on the crystal's structure and ground state.", "r²SCAN can give a metal moments that are too large, or that the real one lacks, and can choose the wrong order."], "caution": "Some of these results are doubtful; see the notes after them.", "structure": {"cell": {"a": 9.375, "c": 2.919}, "sites": [["Mg", "4g", 0.1766, 0.6766, 0], ["Fe", "2a", 0, 0, 0], ["Ir", "2c", 0, 0.5, 0.5], ["Ir", "8j", 0.0711, 0.2141, 0.5], ["B", "4g", 0.3742, 0.8742, 0]], "relaxed_in": "r²SCAN", "starting_structure": "a calculated one from the Materials Project"}, "values": {"sites": {"Mg": {"Vzz_1e21_V_per_m2": -0.43, "asymmetry": 0.48, "isotope": "25Mg", "quadrupole_coupling_size_MHz": 2.08, "highest_NQR_line_MHz": 0.599}, "Fe": {"Vzz_1e21_V_per_m2": 0.55, "asymmetry": 0.61}, "Ir1": {"Vzz_1e21_V_per_m2": -9.77, "asymmetry": 0.11, "Vzz_axis": "at right angles to c", "isotope": "191Ir", "quadrupole_coupling_size_MHz": 193, "highest_NQR_line_MHz": 96.6}, "Ir2": {"Vzz_1e21_V_per_m2": 7.62, "asymmetry": 0.07, "Vzz_axis": "at right angles to c", "isotope": "191Ir", "quadrupole_coupling_size_MHz": 150, "highest_NQR_line_MHz": 75.2}, "B": {"Vzz_1e21_V_per_m2": 0.29, "asymmetry": 0.18, "isotope": "11B", "quadrupole_coupling_size_MHz": 0.283, "highest_NQR_line_MHz": 0.142}}}, "ground_state": {"method": "r²SCAN", "program": "dft", "energy_above_hull_meV_per_atom": 0, "magnetic_order": "antiferromagnetic"}, "notes_on_the_results": {"notes": ["At Ir1, a coarser mesh of k-points changes the gradient by 16%.", "At Ir2, a coarser mesh of k-points changes the gradient by 11%.", "By Löwdin's projections in the DFT code, Ir1's d orbitals hold 8.05 electrons, and dxy + dx²−y² − (dxz + dyz)/2 − dz² is +0.33, with z along the axis of Vzz; Ir2's d orbitals hold 8.13 electrons, and dxy + dx²−y² − (dxz + dyz)/2 − dz² is −0.33, with z along the axis of Vzz. These counts move charge from anions to cations, so they compare only between sites with like neighbours, and to about 0.03 electron. A positive imbalance makes Vzz more positive, but uneven p orbitals, which aren't counted, often outweigh it.", "The gradient at Ir1 and Ir2 is less sure than the known error says.", "At Mg, Fe and B, a coarser mesh of k-points may change the gradient by up to a quarter, or by 0.04 × 10²¹ V/m² where it is small.", "The gradients are those of the magnetic state, whose order, uneven filling of the orbitals or slight distortion can give a site a gradient or an asymmetry that the structure's symmetry forbids. Where it makes a site's atoms differ, the largest is given. Vzz runs from +6.96 to +7.62 at Ir2 and from −0.43 to −0.40 at Mg. An NQR line leaves out the hyperfine field of that order, which would split it."]}, "run_times": {"this_property": ["r²SCAN single point with electric field gradients (40 atoms, 198 k-points, spin-polarised): 4.9 min on 16 vCPUs (Intel Xeon).", "r²SCAN single point with electric field gradients on a coarser k-mesh as a check (40 atoms, 126 k-points, spin-polarised): 2.7 min on 16 vCPUs (Intel Xeon).", "r²SCAN single point (40 atoms, 180 k-points, spin-polarised): 90 s on 16 vCPUs (AMD EPYC).", "Together these used 2.4 vCPU-hours."]}}